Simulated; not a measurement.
{"material": "amorphous P₀.₈Al₀.₂O₁.₆₇N₀.₄₂ on GaN", "family": "amorphous insulators on GaN and silicon carbide", "design": {"channel": "GaN", "host": "P", "guest": "Al", "share": 0.2, "nitrogen": 0.2}, "what": "one cell of amorphous P₀.₈Al₀.₂O₁.₆₇N₀.₄₂", "formula": "Al7N15O58P28", "method": "Quenched from the melt with the learned potential PET-MAD, which also gave the vibrations, and relaxed with its cell in r²SCAN (our DFT code). The gap with vibrations is from one snapshot, so its difference from the gap at rest is noisy. A gap is at Γ. It passes over one filled level for every 20 anions, and up to as many empty ones that are spread over fewer than ten atoms. The optical permittivity is from r²SCAN in VASP.", "check_against_measurements": {"summary": "Barriers for holes were compared with 18 photoemission values from three groups, mostly of simple oxides on GaN. A change of insulator within one group's values was 0.63 eV off, against 1.03 eV for predicting no change, but among the metal oxides alone it was hardly better than predicting no change. Barriers for electrons failed the same check (1.6 eV off, no better than no change), and oxynitrides, the interface's own dipole and the other properties are unchecked.", "properties": {"barrier for holes": {"bar": "missed, with an error in a change of 0.63 eV, where 0.5 was allowed and predicting no change gives 1.03", "least_change_taken_as_resolved": "0.65 eV"}}, "failed": {"barrier for electrons": "an error in a change of 1.63 eV, against a bar of 0.50 and 1.60 for predicting no change"}}, "known_limit": "Against 12 measured cases on GaN and SiC, ten of this method's conduction edges were within about 0.8 eV, as often high as low. MgO's was about 3 eV too low, and that of an oxide of Al and Ti 1.5 eV too high. So a change in the barrier for electrons between insulators was no better than predicting none.", "caveats": ["By our own rule, a cell is partly crystallised if its cations' strongest Bragg peak is over half a perfect crystal's. Glassy ones have 0.15 to 0.4 of it, and some lie between.", "The hybrid's gaps of these glasses can miss those of real films by about 2 eV either way. Silica's is 9.9 eV against a measured 8.9 (Afanas'ev and Stesmans, 2000), and MgO's barriers on GaN are 2.3 eV for holes and 0.1 for electrons, against a measured 1.2 and 2.8 (Supardan and colleagues, 2019)."], "quench_ps": 14.1, "partly_crystallised": false, "density_g_cm3": 2.164, "optical_permittivity_zz": 2.237, "gap_ev": {"r2scan": 4.987, "hse06": 6.108, "dielectric_dependent_pbe0": 8.922, "dielectric_dependent_pbe0_with_vibrations": 8.532}, "cations": {"Al": {"anions_around": 4.857, "median_bond_angstrom": 1.828}, "P": {"anions_around": 3.964, "median_bond_angstrom": 1.576}}, "largest_force_left_ev_angstrom": 0.031, "structure_from_learned_potential": {"lattice_angstrom": [[12.148, 0.0, 0.0], [0.0, 12.148, 0.0], [0.0, 0.0, 12.148]], "sites_fractional": [["Al", 0.433, 0.2014, 0.9635], ["O", 0.7162, 0.8074, 0.2425], ["O", 0.5568, 0.1689, 0.4548], ["P", 0.8739, 0.471, 0.9353], ["O", 0.3818, 0.4614, 0.34], ["O", 0.144, 0.7256, 0.2405], ["O", 0.6582, 0.9935, 0.0209], ["O", 0.9384, 0.283, 0.1248], ["O", 0.9651, 0.9903, 0.9444], ["O", 0.7474, 0.8734, 0.8815], ["N", 0.4016, 0.4996, 0.5624], ["O", 0.9393, 0.5619, 0.8937], ["O", 0.6408, 0.6675, 0.0497], ["N", 0.8364, 0.4743, 0.0635], ["P", 0.635, 0.932, 0.9077], ["Al", 0.6194, 0.9047, 0.3132], ["P", 0.3751, 0.5333, 0.4348], ["O", 0.7447, 0.3289, 0.2033], ["Al", 0.4922, 0.4256, 0.661], ["P", 0.3634, 0.905, 0.6693], ["O", 0.6241, 0.1563, 0.1471], ["P", 0.4887, 0.4505, 0.0204], ["P", 0.8629, 0.553, 0.1731], ["O", 0.3439, 0.6801, 0.2453], ["O", 0.741, 0.2317, 0.537], ["O", 0.4709, 0.0793, 0.0355], ["O", 0.6234, 0.9026, 0.4541], ["P", 0.2518, 0.1095, 0.6833], ["N", 0.8416, 0.3672, 0.8685], ["O", 0.5547, 0.3253, 0.5833], ["O", 0.4327, 0.6961, 0.012], ["N", 0.9072, 0.4608, 0.2511], ["P", 0.965, 0.1279, 0.9814], ["P", 0.275, 0.5314, 0.5996], ["O", 0.7054, 0.2174, 0.8036], ["P", 0.3421, 0.6869, 0.7731], ["O", 0.5013, 0.2012, 0.8324], ["N", 0.6066, 0.0193, 0.8188], ["N", 0.4692, 0.6704, 0.7725], ["P", 0.2505, 0.7473, 0.1762], ["Al", 0.0115, 0.7662, 0.2043], ["N", 0.8502, 0.1618, 0.9423], ["Al", 0.6156, 0.3059, 0.1316], ["P", 0.7736, 0.2623, 0.9112], ["P", 0.6247, 0.2239, 0.5593], ["P", 0.2127, 0.9713, 0.4986], ["O", 0.9203, 0.8439, 0.2856], ["P", 0.8606, 0.3621, 0.172], ["N", 0.576, 0.4728, 0.1235], ["O", 0.1928, 0.3162, 0.8228], ["P", 0.1797, 0.1996, 0.8845], ["P", 0.7611, 0.7894, 0.774], ["P", 0.3323, 0.6259, 0.9925], ["O", 0.3657, 0.2403, 0.4073], ["P", 0.9579, 0.9528, 0.0672], ["O", 0.2831, 0.8828, 0.5639], ["O", 0.7629, 0.9906, 0.294], ["O", 0.1686, 0.1133, 0.7851], ["O", 0.2189, 0.1427, 0.2771], ["O", 0.0389, 0.8642, 0.097], ["N", 0.6691, 0.6898, 0.8031], ["O", 0.2767, 0.6443, 0.6648], ["O", 0.5392, 0.2974, 0.2857], ["O", 0.5956, 0.6962, 0.5958], ["N", 0.205, 0.4392, 0.653], ["O", 0.1286, 0.9263, 0.4281], ["N", 0.2819, 0.2292, 0.6494], ["O", 0.2382, 0.6627, 0.0755], ["O", 0.4853, 0.8209, 0.3144], ["O", 0.6886, 0.2917, 0.9954], ["P", 0.5733, 0.0522, 0.1045], ["N", 0.4766, 0.3228, 0.0361], ["O", 0.2841, 0.859, 0.1506], ["O", 0.7387, 0.5878, 0.211], ["O", 0.5902, 0.1391, 0.6544], ["O", 0.8427, 0.915, 0.1107], ["O", 0.3835, 0.383, 0.7517], ["O", 0.4776, 0.877, 0.6367], ["O", 0.9272, 0.6587, 0.1576], ["O", 0.5492, 0.6408, 0.2409], ["O", 0.2492, 0.5696, 0.4754], ["O", 0.8759, 0.7576, 0.7671], ["O", 0.5508, 0.8422, 0.9227], ["O", 0.713, 0.8591, 0.6788], ["O", 0.4355, 0.1101, 0.2974], ["O", 0.4403, 0.6476, 0.4155], ["P", 0.4878, 0.2163, 0.3582], ["P", 0.8108, 0.8898, 0.2421], ["O", 0.3159, 0.8175, 0.755], ["N", 0.0729, 0.1902, 0.9513], ["O", 0.5569, 0.969, 0.1946], ["N", 0.3463, 0.0256, 0.7088], ["P", 0.4571, 0.7047, 0.2996], ["O", 0.2889, 0.1813, 0.9411], ["P", 0.5859, 0.6435, 0.7096], ["P", 0.6278, 0.5903, 0.1455], ["P", 0.3139, 0.1316, 0.3472], ["Al", 0.6111, 0.8434, 0.5783], ["N", 0.28, 0.6374, 0.8742], ["O", 0.3092, 0.0402, 0.4405], ["O", 0.53, 0.5169, 0.9224], ["O", 0.1718, 0.0547, 0.5909], ["Al", 0.5576, 0.6881, 0.924], ["O", 0.5941, 0.5179, 0.6977], ["O", 0.976, 0.0754, 0.1082], ["P", 0.2682, 0.3412, 0.7153], ["P", 0.6006, 0.1405, 0.7852], ["O", 0.3612, 0.5051, 0.0348]]}, "structure_after_r2scan": {"lattice_angstrom": [[11.851, -0.62, -0.463], [-0.62, 12.064, -0.061], [-0.463, -0.061, 11.825]], "sites_fractional": [["Al", 0.4316, 0.1879, 0.9591], ["O", 0.7174, 0.8312, 0.2705], ["O", 0.5544, 0.1516, 0.4431], ["P", 0.9085, 0.5009, 0.9554], ["O", 0.379, 0.4564, 0.2982], ["O", 0.1561, 0.7319, 0.2209], ["O", 0.6477, 0.9786, 0.0465], ["O", 0.9509, 0.3253, 0.1563], ["O", 0.9513, 0.0034, 0.9734], ["O", 0.7466, 0.875, 0.9126], ["N", 0.396, 0.4779, 0.5296], ["O", 0.9955, 0.5847, 0.9215], ["O", 0.6349, 0.6845, 0.055], ["N", 0.8541, 0.5146, 0.0747], ["P", 0.634, 0.9321, 0.9198], ["Al", 0.6294, 0.9282, 0.3388], ["P", 0.3663, 0.5189, 0.4003], ["O", 0.7533, 0.3598, 0.2205], ["Al", 0.4942, 0.4122, 0.6321], ["P", 0.3528, 0.8793, 0.6709], ["O", 0.6449, 0.1718, 0.1329], ["P", 0.4828, 0.4467, 0.0193], ["P", 0.8776, 0.5944, 0.1906], ["O", 0.3529, 0.6853, 0.2108], ["O", 0.7497, 0.2235, 0.5422], ["O", 0.4682, 0.0725, 0.0412], ["O", 0.6233, 0.9294, 0.4818], ["P", 0.2259, 0.0677, 0.673], ["N", 0.8679, 0.3929, 0.885], ["O", 0.566, 0.3165, 0.5665], ["O", 0.4184, 0.6843, 0.9937], ["N", 0.9229, 0.508, 0.2771], ["P", 0.9629, 0.1434, 0.9871], ["P", 0.2651, 0.4931, 0.5605], ["O", 0.7073, 0.2416, 0.8053], ["P", 0.3277, 0.649, 0.751], ["O", 0.5002, 0.1874, 0.8304], ["N", 0.6309, 0.0311, 0.8367], ["N", 0.4588, 0.6495, 0.7566], ["P", 0.249, 0.7406, 0.1399], ["Al", 0.044, 0.8133, 0.2566], ["N", 0.8468, 0.1837, 0.9589], ["Al", 0.6247, 0.3201, 0.1302], ["P", 0.7841, 0.289, 0.921], ["P", 0.6295, 0.2137, 0.5552], ["P", 0.2097, 0.9342, 0.4789], ["O", 0.9325, 0.8716, 0.3295], ["P", 0.8747, 0.4001, 0.1994], ["N", 0.5761, 0.482, 0.1281], ["O", 0.1966, 0.2905, 0.7932], ["P", 0.1724, 0.1807, 0.8643], ["P", 0.7649, 0.7972, 0.8011], ["P", 0.3163, 0.5992, 0.9751], ["O", 0.369, 0.2354, 0.4128], ["P", 0.9672, 0.9894, 0.1058], ["O", 0.2842, 0.8531, 0.545], ["O", 0.7826, 0.0138, 0.3367], ["O", 0.1408, 0.0822, 0.769], ["O", 0.1791, 0.1388, 0.3021], ["O", 0.058, 0.9213, 0.1511], ["N", 0.664, 0.6914, 0.8105], ["O", 0.2635, 0.6049, 0.6313], ["O", 0.5402, 0.2909, 0.2804], ["O", 0.5915, 0.7052, 0.5939], ["N", 0.1961, 0.3903, 0.6063], ["O", 0.1384, 0.8749, 0.3866], ["N", 0.262, 0.1841, 0.6252], ["O", 0.2221, 0.636, 0.0519], ["O", 0.4918, 0.8282, 0.3205], ["O", 0.6998, 0.3246, 0.9978], ["P", 0.5781, 0.0602, 0.1147], ["N", 0.4771, 0.3173, 0.0321], ["O", 0.2846, 0.8471, 0.0912], ["O", 0.7481, 0.6122, 0.2202], ["O", 0.5871, 0.1337, 0.6545], ["O", 0.852, 0.948, 0.1507], ["O", 0.3854, 0.3546, 0.7158], ["O", 0.4749, 0.8746, 0.6556], ["O", 0.9379, 0.7095, 0.1874], ["O", 0.5575, 0.6516, 0.2489], ["O", 0.2349, 0.532, 0.4338], ["O", 0.8818, 0.7708, 0.8088], ["O", 0.5383, 0.84, 0.9061], ["O", 0.7251, 0.8697, 0.7017], ["O", 0.3985, 0.1116, 0.2799], ["O", 0.4255, 0.6448, 0.4007], ["P", 0.4814, 0.208, 0.3496], ["P", 0.8235, 0.9145, 0.282], ["O", 0.2996, 0.7781, 0.7397], ["N", 0.0712, 0.1942, 0.9332], ["O", 0.5636, 0.0036, 0.2263], ["N", 0.3179, 0.9909, 0.716], ["P", 0.4598, 0.7106, 0.2914], ["O", 0.2839, 0.1584, 0.9246], ["P", 0.5808, 0.6409, 0.7039], ["P", 0.6305, 0.6059, 0.1524], ["P", 0.292, 0.1294, 0.3522], ["Al", 0.6108, 0.855, 0.5988], ["N", 0.2645, 0.5888, 0.8475], ["O", 0.3006, 0.0269, 0.4377], ["O", 0.5211, 0.5156, 0.9195], ["O", 0.1471, 0.9956, 0.5697], ["Al", 0.5472, 0.6827, 0.9195], ["O", 0.5946, 0.5179, 0.6822], ["O", 0.9928, 0.1195, 0.1237], ["P", 0.2628, 0.3044, 0.6798], ["P", 0.606, 0.1442, 0.7899], ["O", 0.3511, 0.4855, 0.0285]]}, "run_times": ["r²SCAN and HSE06 on the channel's crystal in our DFT code (4 atoms): 11 s on 16 vCPUs (Intel Xeon).", "melt, quench and vibrations of the glass with PET-MAD, 6 runs (108 atoms): 1,962 to 2,296 s each on 4 vCPUs (AMD EPYC).", "r²SCAN relaxation of the glass in our DFT code, 6 runs (108 atoms): 320 to 1,311 s each on 16 vCPUs (AMD EPYC, Intel Xeon).", "levels of the glass in our DFT code, once with HSE06 and twice with dielectric-dependent PBE0, 6 runs (108 atoms): 285 to 756 s each on 16 vCPUs (Intel Xeon).", "melt and quench of the insulator on the channel with PET-MAD, 10 runs (300 atoms): 749 to 3,875 s each on 16 vCPUs (AMD EPYC, Intel Xeon).", "r²SCAN relaxation of the stack in our DFT code, 10 runs (390 atoms): 839 to 1,822 s each on 16 vCPUs (Intel Xeon)."]}